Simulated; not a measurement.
{"title": "On amorphous HfOF₂, one Hf atom takes 2 py", "sort": "ligand addition", "process": "A model of a step in thermal atomic layer etching. Materials and reagents are varied systematically, so this pair needn't be a known or workable etch.", "surface": "amorphous HfOF₂. The reacting atom is one of the top Hf atoms, chosen for its bonds to F. As prepared it has 6 F as neighbours, of which 1 F is terminal. But the starting surface here is a rebuilt form that a search found, 0.24 eV below the prepared one in r²SCAN+rVV10, in which the Hf atom has moved 2.1 Å and has 6 F and 1 O as neighbours.", "notation": "Each energy is that of its equation's right side less the left, so it's negative where energy is released. What isn't in square brackets is a gas. py is pyridine.", "series": [{"series": "On fluorides and fluorinated surfaces, a metal atom takes 2 py", "what_changes": "the surface", "here": "amorphous HfOF₂"}, {"series": "On amorphous HfOF₂, one Hf atom takes 2 of a neutral base", "what_changes": "the ligand", "here": "py"}, {"series": "On amorphous HfOF₂, one Hf atom takes one py after another", "what_changes": "their number", "here": 2}], "method": {"slab": "The slab is the lowest of 16 melts that were quenched within about 25 ps by the learned potential PET-MAD with D3(BJ). Both its sides were relaxed in r²SCAN+rVV10 before its lowest atoms were held. For this record DFT relaxed all but the 36 held atoms of the slab's 104 (Hf₂₆O₂₆F₅₂), in a periodic cell of 11.80 by 11.80 Å at 90° (1.39 nm²) that is 32.5 Å high.", "dft": "Plane-wave PAW DFT in our DFT code, with a cutoff of 570 eV (around which the plane waves fade out), the Γ point alone, Gaussian smearing of 0.02 eV and a dipole correction. Each gas is one molecule in a box, at the same cutoff. Structures were converged on r²SCAN+rVV10's own forces, to 0.03 eV/Å unless a doubt says otherwise, by our optimiser, in which a learned potential only chooses the next point. Each energy is then a single point with a search for lower electronic states, magnetic ones included. The values in HSE06-D3(BJ), rev-vdW-DF2, RPBE and ωB97M-V are such single points on r²SCAN+rVV10's structures, and not those methods' own minima or saddles. RPBE has no dispersion term, so can put a state that dispersion binds, as it does a large adsorbed molecule, far too high.", "search": "Each changed surface was searched with the potential PET-MAD-S 1.6, learned from r²SCAN without spin, with D3(BJ) added, in 144 to 624 relaxations from random starts, short hot dynamics, ligands placed anew and hops of anions. Only forms in which every ligand is whole and bonded to the reacting atom, and no other metal atom has moved by over 1.6 Å, were counted. Those counts include a deeper search, from new starts and with more moves of anions, for the surface with 2 py on its Hf atom and the surface without its Hf atom and 4 F. The vacancy was also searched without the limit on moves, which gained 0.1 eV at most. More starts were then made from these states' forms and their relatives' (with other ligands, or more or fewer, on this slab or a like one), and most were first relaxed and ranked with a second learned potential. Such a start led DFT to the given form of [the starting surface], [the surface with 1 py on its Hf atom] and [the surface with 2 py on its Hf atom]. This record's counts and times leave out that ranking, and the starts that weren't kept. Molecules' shapes and spins were searched with the learned potential OrbMol-v2. DFT relaxed the lowest one or few of each, and its own lowest is given. A lower form may exist."}, "known_errors": ["This sort of step hasn't been checked against measurements on surfaces.", "A search with twice the effort and another seed led DFT to a form of one of the changed surfaces over 0.1 eV lower in 11 of 46 repeated cases (by up to 1.33 eV). Those repeats were made without any deeper search. On halides, slabs with 1.5 to 2.1 times the atoms changed 12 cases' energies by 0.076 eV on average (2.1% of their mean size), and by at most 0.22. VASP, on the same structures and where it found the same total moments, changed 26 cases' energies by 0.035 eV on average (1.3% of their mean size), and by at most 0.18. A finer k-mesh changed 24 cases' energies by 0.007 eV on average (0.2% of their mean size), and by at most 0.08.", "With two or more ligands on the atom, one search alone can miss a far lower form. ", "Molecules and crystals passed our check of the changes between like cases, against measured or tabulated enthalpies, which include the vibrations that these energies lack. r²SCAN+rVV10's mean errors, with their shares of the enthalpies' mean size, were 0.17 eV (5%) for 19 sublimations of halides, 0.10 eV (9%) for 13 gaseous dimers and adducts, 0.31 eV (33%) for 9 gas reactions that each exchange two to four F for Cl (half of it from InF₃ alone) and 0.33 eV (35%) for 4 reactions that form gaseous acetylacetonates. In the first two groups its values mostly lie above the enthalpies. On r²SCAN+rVV10's structures the four shares were 4, 8, 50 and 52% in HSE06-D3(BJ); 11, 10, 39 and 46% in rev-vdW-DF2; 43, 42, 41 and 53% in RPBE; 4, 5, 35 and 24% in ωB97M-V.", "Energies are electronic ones, extrapolated to no smearing, with no zero-point, thermal or entropy terms and no spin–orbit coupling. They hold for this slab and coverage, and the slab's size wasn't varied for this case.", "These are differences between minima. No barrier was calculated, nor any decomposition of the ligands, and each gas is the one written molecule, though some would condense or form larger ones."], "doubts": ["An amorphous surface has many unlike sites, and this is one site of one small model."], "values": [{"quantity": "energy to take up the last ligand", "definition": "[the surface with 1 py on its Hf atom] + pyridine → [the surface with 2 py on its Hf atom]", "eV": {"r²SCAN+rVV10": -1.44, "HSE06-D3(BJ)": -1.45, "rev-vdW-DF2": -1.32, "ωB97M-V": -1.51}}, {"quantity": "energy for the atom to leave with its ligands", "definition": "[the surface with 2 py on its Hf atom] → [the surface without its Hf atom and 4 F] + HfF₄(py)₂", "eV": {"r²SCAN+rVV10": 3.95, "HSE06-D3(BJ)": 3.49, "rev-vdW-DF2": 2.94, "RPBE": -0.03, "ωB97M-V": 4.07}, "agreement": "The 4 methods with dispersion agree on the sign, and span 1.13 eV, or 29% of r²SCAN+rVV10's value."}, {"quantity": "energy for the atom to leave as its plain halide", "definition": "[the starting surface] → [the surface without its Hf atom and 4 F] + HfF₄", "eV": {"r²SCAN+rVV10": 3.19, "HSE06-D3(BJ)": 2.64, "rev-vdW-DF2": 2.25, "ωB97M-V": 3.29}}, {"quantity": "energy of the whole removal from this site", "definition": "[the starting surface] + 2 pyridine → [the surface without its Hf atom and 4 F] + HfF₄(py)₂", "eV": {"r²SCAN+rVV10": 0.91, "HSE06-D3(BJ)": 0.52, "rev-vdW-DF2": 0.25, "ωB97M-V": 1.0}}], "notes": ["With 1 py, 1 of the surface's own F has gone to a new site, and that state's energy includes this, on which the methods can differ much.", "With 2 py, 1 of the surface's own F has gone to a new site, and that state's energy includes this, on which the methods can differ much."], "states": {"about": "All of these are r²SCAN+rVV10's, unless a key names another method. An atom's number is its place in the cell, and a bonded neighbour is any atom within about 1.3 times the sum of the covalent radii. A slab's gap and edges are those of the whole thin slab at its k-points, surface states and underside included, so they aren't the material's own. Where a molecule has no bound empty level, its LUMO is a state of its box. The dipole is the whole cell's, and is positive where its positive end is on top. Numbers differ from state to state. Positions are those of the reacting atom, its ligands and their bonded neighbours, or of the atoms around a vacancy, with the vacuum along +z.", "each": [{"state": "the starting surface", "formula": "Hf₂₆O₂₆F₅₂", "other_starts_relaxed_by_dft_lie_higher_by_eV": [0.24], "bonded_neighbours_Å": {"Hf59": "F48 1.88, F13 2.02, F25 2.12, F28 2.12, F46 2.13, F42 2.18, O89 2.20"}, "bonds_that_tie_it_to_the_surface_Å": {"Hf59": [2.02, 2.12, 2.12, 2.13, 2.18, 2.2]}, "bader_charges_e": {"Hf59": 2.86}, "gap_eV": {"r²SCAN+rVV10": 4.99, "HSE06-D3(BJ)": 6.2}, "band_edges_from_the_vacuum_eV": {"r²SCAN+rVV10": {"highest_filled": -8.75, "lowest_empty": -3.75}, "HSE06-D3(BJ)": {"highest_filled": -9.54, "lowest_empty": -3.34}}, "dipole_e_Å": -0.16, "positions_Å": "F13 4.50 -0.51 15.27; F25 7.27 -3.07 15.65; F28 6.74 0.88 15.06; F42 4.94 -2.58 16.37; F46 8.11 -1.32 14.35; F48 6.92 -0.79 17.37; Hf59 6.40 -1.14 15.60; O89 5.67 -2.30 13.86"}, {"state": "the surface with 1 py on its Hf atom", "formula": "Hf₂₆C₅H₅NO₂₆F₅₂", "other_starts_relaxed_by_dft_lie_higher_by_eV": [0.45, 0.65, 0.69], "bonded_neighbours_Å": {"Hf59": "F13 2.01, F28 2.07, F46 2.08, F25 2.14, F48 2.15, O89 2.04, N105 2.27"}, "bonds_that_tie_it_to_the_surface_Å": {"Hf59": [2.01, 2.04, 2.07, 2.08, 2.14, 2.15]}, "ligands'_bonds_to_metal_atoms_Å": ["py: N105–Hf59 2.27"], "bader_charges_e": {"Hf59": 2.82, "N105": -1.39, "sum over the ligands": 0.17}, "gap_eV": {"r²SCAN+rVV10": 4.09, "HSE06-D3(BJ)": 5.23}, "dipole_e_Å": 1.11}, {"state": "the surface with 2 py on its Hf atom", "formula": "Hf₂₆C₁₀H₁₀N₂O₂₆F₅₂", "other_starts_relaxed_by_dft_lie_higher_by_eV": [0.03, 0.15, 0.2, 0.63, 0.72, 0.72, 0.79], "bonded_neighbours_Å": {"Hf59": "F13 2.06, F28 2.09, F25 2.09, F46 2.16, F48 2.17, O89 2.11, N116 2.35, N105 2.36"}, "bonds_that_tie_it_to_the_surface_Å": {"Hf59": [2.06, 2.09, 2.09, 2.11, 2.16, 2.17]}, "ligands'_bonds_to_metal_atoms_Å": ["py: N105–Hf59 2.36", "py: N116–Hf59 2.35"], "rise_from_its_starting_place_Å": -0.04, "bader_charges_e": {"Hf59": 2.81, "N105": -1.35, "N116": -1.36, "sum over the ligands": 0.27}, "gap_eV": {"r²SCAN+rVV10": 3.97, "HSE06-D3(BJ)": 5.09}, "band_edges_from_the_vacuum_eV": {"r²SCAN+rVV10": {"highest_filled": -6.3, "lowest_empty": -2.33}, "HSE06-D3(BJ)": {"highest_filled": -7.06, "lowest_empty": -1.97}}, "dipole_e_Å": 1.73, "positions_Å": "F13 4.42 -0.52 15.14; F25 7.28 -2.96 15.73; F28 6.66 0.89 15.02; F46 8.08 -1.29 14.28; F48 4.94 -2.52 16.40; Hf59 6.35 -1.10 15.56; O89 5.69 -2.24 13.91; N105 5.49 -0.08 17.51; C106 4.97 1.16 17.43; C107 4.38 1.78 18.52; C108 4.33 1.10 19.73; C109 4.85 -0.18 19.80; C110 5.42 -0.74 18.67; H111 5.01 1.64 16.47; H112 3.98 2.78 18.41; H113 3.88 1.56 20.60; H114 4.82 -0.76 20.72; H115 5.83 -1.74 18.68; N116 8.17 -0.59 16.96; C117 8.71 0.64 16.99; C118 9.70 1.00 17.89; C119 10.13 0.07 18.82; C120 9.59 -1.21 18.79; C121 8.62 -1.50 17.84; H122 8.36 1.35 16.25; H123 10.12 2.00 17.84; H124 10.90 0.32 19.54; H125 9.93 -1.99 19.45; H126 8.21 -2.50 17.75"}, {"state": "pyridine", "formula": "C₅H₅N", "bader_charges_e": {"N1": -1.24}}, {"state": "the surface without its Hf atom and 4 F", "formula": "Hf₂₅O₂₆F₄₈", "other_starts_relaxed_by_dft_lie_higher_by_eV": [0.02, 0.18, 0.25, 0.31], "bonded_neighbours_Å": {"O84": "Hf52 2.00, Hf49 2.10, Hf50 2.25", "F23": "Hf49 1.91", "Hf52": "F45 1.90, F11 2.25, O84 2.00, O91 2.01, O81 2.18, O86 2.30", "F26": "Hf61 1.88", "Hf49": "F23 1.91, F5 2.12, O99 2.01, O85 2.07, O84 2.10, O98 2.19", "Hf61": "F26 1.88, F47 2.04, F34 2.06, F6 2.07, F33 2.09, F9 2.13, F17 2.20", "F44": "Hf70 1.89", "Hf54": "O81 2.01, O96 2.01, O99 2.02, O94 2.08, F24 2.04, F36 2.16"}, "gap_eV": {"r²SCAN+rVV10": 5.14, "HSE06-D3(BJ)": 6.32}, "dipole_e_Å": -0.27, "positions_Å": "F23 4.69 -2.60 16.43; F26 7.35 1.70 15.04; F44 -0.54 -2.48 16.90; Hf49 3.75 -2.59 14.77; Hf52 7.45 -3.10 13.52; Hf54 4.78 -5.40 12.50; Hf61 6.44 1.83 13.40; O84 5.61 -2.37 13.82"}, {"state": "HfF₄(py)₂", "formula": "HfC₁₀H₁₀N₂F₄", "other_starts_relaxed_by_dft_lie_higher_by_eV": [0.0], "bonded_neighbours_Å": {"Hf1": "F4 1.91, F5 1.92, F3 1.96, F2 1.96, N6 2.41, N17 2.41"}, "bader_charges_e": {"Hf1": 2.8, "F2": -0.76, "F3": -0.76, "F4": -0.73, "F5": -0.73, "N6": -1.34, "N17": -1.34}, "homo_lumo_gap_eV": {"r²SCAN+rVV10": 4.81, "HSE06-D3(BJ)": 5.58}, "positions_Å": "Hf1 7.30 8.53 9.79; F2 8.08 9.11 11.49; F3 7.31 8.40 7.84; F4 7.07 6.67 10.18; F5 5.55 9.26 10.04; N6 9.63 8.04 9.39; C7 10.57 8.30 10.31; C8 11.90 7.96 10.12; C9 12.27 7.33 8.94; C10 11.30 7.06 7.99; C11 9.99 7.43 8.25; H12 10.22 8.78 11.21; H13 12.63 8.19 10.89; H14 13.31 7.05 8.77; H15 11.54 6.56 7.06; H16 9.19 7.25 7.54; N17 8.01 10.76 9.21; C18 8.14 11.15 7.93; C19 8.47 12.45 7.58; C20 8.67 13.39 8.58; C21 8.53 12.99 9.91; C22 8.20 11.67 10.18; H23 7.96 10.38 7.20; H24 8.56 12.71 6.54; H25 8.92 14.41 8.34; H26 8.67 13.69 10.72; H27 8.09 11.31 11.19"}, {"state": "HfF₄", "formula": "HfF₄", "bonded_neighbours_Å": {"Hf1": "F5 1.89, F2 1.89, F4 1.89, F3 1.89"}, "bader_charges_e": {"Hf1": 2.78, "F5": -0.69}}]}, "run_times": ["r²SCAN+rVV10 relaxation in our DFT code, with the learned potential PET-MAD choosing the steps, 26 runs (99 to 126 atoms): 48 to 450 s each on 16 vCPUs (AMD EPYC, AMD EPYC 9755, Intel Xeon, Intel Xeon 6975P-C).", "r²SCAN+rVV10 single point in our DFT code, with a search for lower electronic states, 26 runs (99 to 126 atoms): 113 to 854 s each on 16 vCPUs (AMD EPYC, AMD EPYC 9755, Intel Xeon, Intel Xeon 6975P-C, Intel Xeon Platinum 8259CL, Intel Xeon Platinum 8488C).", "search for low forms with the learned potential PET-MAD and D3(BJ), 7 runs (99 to 126 atoms): 1,568 to 4,129 s each on 16 vCPUs (AMD EPYC, Intel Xeon).", "search for low forms with the learned potential PET-MAD and D3(BJ) (104 atoms): 1,740 s on 32 vCPUs (AMD EPYC).", "rev-vdW-DF2 single point in our DFT code, with a search for lower electronic states, 5 runs (99 to 126 atoms): 53 to 203 s each on 16 vCPUs (AMD EPYC, AMD EPYC 9755).", "RPBE single point in our DFT code, with a search for lower electronic states, 5 runs (99 to 126 atoms): 50 to 143 s each on 16 vCPUs (AMD EPYC, AMD EPYC 9755, Intel Xeon).", "HSE06-D3(BJ) single point in our DFT code, with a search for lower electronic states, 3 runs (104 to 126 atoms): 24 to 31 s each on one H100.", "ωB97M-V single point in our DFT code, with a search for lower electronic states, 3 runs (104 to 126 atoms): 55 to 94 s each on one H100.", "search for a molecule's low forms with the learned potential OrbMol-v2, 3 runs (5 to 27 atoms): 16 to 78 s each on 8 vCPUs (Intel Xeon).", "r²SCAN+rVV10 relaxation of a molecule in our DFT code, with the learned potential OrbMol-v2 choosing the steps, 4 runs (5 to 27 atoms): 21 to 208 s each on 16 vCPUs (AMD EPYC).", "r²SCAN+rVV10 single point of a molecule in our DFT code, with a search for lower electronic states, 2 runs (5 to 11 atoms): 57 to 74 s each on 8 vCPUs (AMD EPYC).", "rev-vdW-DF2 single point of a molecule in our DFT code, with a search for lower electronic states, 2 runs (5 to 11 atoms): 22 to 30 s each on 8 vCPUs (AMD EPYC).", "RPBE single point of a molecule in our DFT code, with a search for lower electronic states, 2 runs (5 to 11 atoms): 11 to 16 s each on 8 vCPUs (AMD EPYC).", "HSE06-D3(BJ) single point of a molecule in our DFT code, with a search for lower electronic states (11 atoms): 37 s on 8 vCPUs (AMD EPYC).", "ωB97M-V single point of a molecule in our DFT code, with a search for lower electronic states (11 atoms): 92 s on 8 vCPUs (AMD EPYC).", "HSE06-D3(BJ) single point in our DFT code, with a search for lower electronic states, 2 runs (99 atoms): 599 to 848 s each on 16 vCPUs (AMD EPYC, Intel Xeon).", "ωB97M-V single point in our DFT code, with a search for lower electronic states, 2 runs (99 atoms): 1,665 to 1,842 s each on 16 vCPUs (AMD EPYC).", "r²SCAN+rVV10 single point of a molecule in our DFT code, with a search for lower electronic states, 2 runs (27 atoms): 209 to 241 s each on 16 vCPUs (AMD EPYC 9755).", "rev-vdW-DF2 single point of a molecule in our DFT code, with a search for lower electronic states (27 atoms): 115 s on 16 vCPUs (Intel Xeon).", "RPBE single point of a molecule in our DFT code, with a search for lower electronic states (27 atoms): 23 s on 16 vCPUs (AMD EPYC).", "HSE06-D3(BJ) single point of a molecule in our DFT code, with a search for lower electronic states (27 atoms): 235 s on 16 vCPUs (Intel Xeon).", "ωB97M-V single point of a molecule in our DFT code, with a search for lower electronic states (27 atoms): 260 s on 16 vCPUs (AMD EPYC).", "HSE06-D3(BJ) single point of a molecule in our DFT code, with a search for lower electronic states (5 atoms): 11 s on one H200.", "ωB97M-V single point of a molecule in our DFT code, with a search for lower electronic states (5 atoms): 17 s on one H100."]}